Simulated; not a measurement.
{"formula": "Na3Sr2TaO6", "space_group": "C2/m", "property": "spin–orbit splittings at the band edges", "method": {"name": "r²SCAN with spin–orbit coupling", "program": "dft", "known_error": "In our tests on 11 semiconductors with no atom heavier than tellurium, r²SCAN's split-off energies were typically 5% under the measured ones (in Carrier and Wei, arXiv:cond-mat/0403409), while its gaps are usually too narrow, and its spin splittings have had only one test against measurement (Sakano et al., arXiv:1205.3005)."}, "notes": ["The bands, and so the gap, were made self-consistent with spin–orbit coupling, with no atom moved.", "The crystal has an inversion, which with time reversal keeps every level twofold, so no band's spins are split.", "Coordinates of k are in the reciprocal axes of the conventional cell.", "The remaining notes are on the crystal's structure and ground state.", "In a wide-gap oxide of Ti, V, Nb, Ta, Mo or W, the gap in r²SCAN is typically 0 to 15% below the measured edge of absorption, by our tests."], "values": {"r²SCAN_gap_without_the_coupling_eV": 4.36, "r²SCAN_gap_with_the_coupling_eV": 4.36, "valence_top_at": "zone-boundary point k = (0, 1, 0.5)", "conduction_bottom_at": "Γ", "valence_spin_splitting_meV": 0, "valence_spin_splitting_coefficient_α_eV_Å": 0, "conduction_spin_splitting_meV": 0, "conduction_spin_splitting_coefficient_α_eV_Å": 0}, "structure": {"cell": {"a": 5.977, "b": 10.498, "c": 5.799, "beta": 109.74}, "sites": [["Na", "2a", 0, 0, 0], ["Na", "4g", 0, 0.3533, 0], ["Sr", "4h", 0, 0.1683, 0.5], ["Ta", "2d", 0, 0.5, 0.5], ["O", "4i", 0.2863, 0, 0.7046], ["O", "8j", 0.2064, 0.3629, 0.7151]], "relaxed_in": "r²SCAN", "starting_structure": "a calculated one, made by putting other elements into a structure from the Materials Project or the Crystallography Open Database and relaxing it with the learned potential PET-OMat"}, "ground_state": {"method": "r²SCAN", "program": "dft", "energy_above_hull_meV_per_atom": 22, "magnetic_order": "none"}, "notes_on_the_results": {"notes": ["Without the coupling, neither edge is a threefold level that lies clear of the other bands, so no split-off energy is given."]}, "run_times": {"this_property": ["r²SCAN+SOC single point with band energies (12 atoms, 60 k-points, with a search for the band edges over many further k-points): 12 s on 16 vCPUs (AMD EPYC)."]}}